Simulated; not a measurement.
{"formula": "Rb3Y3TiSe8", "space_group": "R-3m", "property": "effective masses", "method": {"name": "r²SCAN+rVV10 without spin–orbit coupling or phonons, as the bare bands' conductivity masses, averaged over each edge's carriers at 300 K", "program": "The DFT code and BoltzTraP2 26.3.1", "known_error": "In our tests against HSE06 with spin–orbit coupling, r²SCAN's mean masses were 8% off for the electrons of 12 semiconductors and 13% off for the holes of nine, which were mostly too light."}, "notes": ["A carrier's mass is the harmonic mean over directions.", "The distance to the next band is the least at one k-point, among the states within 0.1 eV of the edge.", "Spin–orbit coupling splits a degenerate valence top, and can make the holes' density-of-states mass lighter.", "The remaining notes are on the crystal's structure and ground state.", "The gap in r²SCAN+rVV10 is typically 20 to 30% too narrow, by our tests."], "structure": {"cell": {"a": 8.122, "c": 24.168}, "sites": [["Rb", "9d", 0.5, 0, 0.5], ["Y", "9e", 0.5, 0, 0], ["Ti", "3a", 0, 0, 0], ["Se", "6c", 0, 0, 0.2671], ["Se", "18h", 0.1539, 0.8461, 0.0619]], "relaxed_in": "r²SCAN+rVV10", "starting_structure": "a calculated one from the Alexandria database"}, "values": {"electron_mass_mₑ": 2.2, "electron_masses_by_direction_mₑ": {"in the ab plane": 1.6, "along c": 6.1}, "electron_density_of_states_mass_mₑ": 2.2, "effective_density_of_conduction_states_at_300_K_per_cm3": 8.3e+19, "conduction_bottom_at": "Γ", "distance_to_the_next_conduction_band_eV": 0.05, "hole_mass_mₑ": 0.68, "hole_masses_by_direction_mₑ": {"in the ab plane": 0.47, "along c": 8.6}, "hole_density_of_states_mass_mₑ": 1.6, "effective_density_of_valence_states_at_300_K_per_cm3": 5.2e+19, "valence_top_at": "Γ", "distance_to_the_next_valence_band_eV": 0.0}, "ground_state": {"method": "r²SCAN+rVV10", "program": "dft", "energy_above_hull_meV_per_atom": 45, "magnetic_order": "none"}, "notes_on_the_results": {"notes": ["Two bands meet at the valence top, to within 5 meV."]}, "run_times": {"this_property": ["r²SCAN+rVV10 single point with band energies, 6 runs (15 atoms, 25 k-points): from 10 s (bands at 19 k-points) to 57 s (bands at 320 k-points) on 16 vCPUs (Intel Xeon), summing to 3.1 min.", "BoltzTraP2, band interpolation and Boltzmann transport (15 atoms, 6 bands, 357 irreducible k-points): 12 s on 4 vCPUs (AMD EPYC).", "Together these used 51 vCPU-minutes."]}}